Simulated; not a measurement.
{"film": "amorphous In–Ga oxide (In:Ga = 1:1)", "defect": "an oxygen vacancy", "method": "Plane-wave PAW DFT in VASP 6.6.1, with the potentials In_d, Ga_d_GW, Zn, O and H, at 450 eV, in a periodic amorphous cell of about 72 metal atoms, made self-consistent at the one k-point (¼, ¼, ¼). Each run begins with a rough one in PBEsol, which in a charged cell gives a BRMIX warning, as it starts from neutral atoms. Every run is a single point at a structure that r²SCAN relaxed in our DFT code, in a cell that a learned potential had quenched. A defect's structure is a minimum from a search about one site. It needn't be the lowest there, nor its charge the stable one. The cell has one defect for about 100 O, and a uniform background cancels any charge. Its O are matched to the perfect film's by the least movement, which also names any vacant site, and a distance from the defect is from the nearest of that site and its H. r²SCAN and LAK are meta-GGAs, and HSE06 is a screened hybrid. A shift is a core electron's binding energy, as XPS sees it, less its element's mean in the perfect cell. An initial-state shift has no hole, and is that of the depth of r²SCAN's 1s level, for the metals too. A shift with the hole comes from the cost in total energy of taking an electron from one atom's O 1s, In 3d, Ga 2p or Zn 2p shell and out of the cell, while the valence electrons relax, without spin, and the atoms and the other core electrons are held. That cost less the 1s level's depth is set against its mean over eight O, or two atoms of that metal, drawn at random from the perfect cell, and the difference is added to the initial-state shift. A defect's cell is aligned with the perfect one on the levels of the half of the atoms that lie furthest from the defect. The atoms described are any hydroxyl's O, the nearest metal to any H on metal and, where electrons are trapped, the nearby metal or pair of metals whose spheres gain most s electrons in r²SCAN. Beside an H, those must also match the metals that hold the electrons in our DFT code. If that leaves no O or no metal, the most changed one is added, which is that within 4 Å whose 1s level the defect moves most, up or down. In, Ga and Zn count as bonded to O within 2.65, 2.35 and 2.5 Å, and to H within 2.45, 2.2 and 2.25, and H to O within 1.3.", "film's_making": "The film is modelled by 8 cubic, periodic and stoichiometric cells of 180 atoms, with no surface and no hydrogen of their own. A learned potential cooled each from a melt, at 10 K/ps from 1,900 to 700 K, at no pressure. r²SCAN relaxed the cells to zero pressure, though a cube keeps a shear stress of about 1 GPa, and aged them: it put a vacancy (neutral, and +2) or a proton at each O, or a hydride beside each metal atom, relaxed, undid that and relaxed again, and kept any form that was over 0.04 eV lower with no O–O or metal–metal bond. A wider search can still find lower ones. A sputtered or ALD film isn't made so, and its structure may differ.", "known_errors": "An initial-state shift can have the wrong sign beside a defect: in our first 450 or so defects, r²SCAN's hole added 0.4 to 1.0 eV at a hydroxyl, and took 0.3 to 1.0 eV from a metal with trapped electrons, 0.2 ± 0.1 from a hydride's metal and 0.1 ± 0.2 from an O beside a vacancy. Beside a charged defect that was alone, with no free carriers, the shifts would be roughly 0.2 eV higher for each positive charge and lower for each negative one, which can be 100% of them, and that isn't added. The few drawn atoms leave the zero of the shifts with a hole unsure by about 0.04 eV, or 8% of a shift of 0.5 eV. In five defects' cells, a cutoff of 600 eV or four k-points moved r²SCAN's shifts by at most 0.01 eV, or 2% of their mean size. Between gases, such shifts were within about 5% of those of PySCF with all electrons, though each metal had only two or three gases. No larger cell was tried, and no second code has repeated a film.", "lab_check": "Against hydroxyls' measured O 1s shifts in eight crystalline hydroxides and oxyhydroxides, r²SCAN's were 14% (0.16 eV) off on average, mostly too small, which passes our bar of 25%. LAK's and HSE06's were 12% off. In amorphous InGaZnO₄, ZnGa₂O₄ and ZnAl₂O₄, seven separations of O 1s from a metal's line, less the same in that metal's own oxide, were 92% (0.23 eV) off in r²SCAN, which misses that bar, though the sources themselves scatter by 0.1 to 0.3 eV. The shifts of metal–metal bonds in GaSe and InSe had the right sign and were 33% too small, but are too few for a test. No shift at a vacancy or a hydride was checked.", "series": "XPS shifts: oxygen vacancies in amorphous In–Ga oxide (In:Ga = 1:1)", "cell": {"name": "cell 6, site 122", "atoms_with_no_defect": "In36 Ga36 O108", "side_Å": 13.23, "film's_density_g/cm³": 6.02}, "charge": "0", "metals_about_the_vacant_site_in_the_perfect_film": "In3Ga", "atoms_within_4_Å_of_the_defect_or_described_below,_by_their_numbers_in_this_cell,_xyz_in_Å": "the vacant site: 0.00 0.00 0.00; In 0: 0.85 -0.02 -1.52; In 3: -1.75 0.43 0.83; O 103: 2.04 -0.60 0.73; In 30: 0.47 -2.12 0.93; Ga 49: 1.49 0.95 1.63; O 99: -0.27 1.40 2.10; O 177: -1.51 -1.72 1.72; O 101: -2.87 -0.92 -0.36; O 87: -2.42 1.82 -0.84; O 148: 2.17 2.27 0.55; O 132: 1.28 -2.17 -1.96; O 174: -0.61 -0.76 -3.11; O 110: 0.15 1.70 -2.89; Ga 60: -1.10 2.69 -1.82; O 133: 0.68 -1.59 3.04; O 85: 2.98 0.64 -1.81; O 86: -0.11 3.86 -0.84; Ga 39: -3.09 -2.37 0.88", "about_this_form": ["In r²SCAN this form's highest filled level lies 0.3 to 0.7 eV under the conduction edge. ", "In 30 gains under 0.2 e of Bader charge in our DFT code's r²SCAN, or a tenth of the two trapped electrons, so it isn't counted as sharing them."], "atoms": [{"line": "O 1s of atom 103", "is": "the most changed O within 4 Å", "neighbours_(and_how_many_O_each_metal_has)": "Ga at 1.88 Å (4 O), Ga at 1.98 Å (5 O), In at 2.20 Å (5 O), In at 2.61 Å (5 O)", "from_the_defect_Å": 2.25, "in_the_perfect_film": "Ga at 1.87 Å (5 O), Ga at 1.91 Å (5 O), In at 2.25 Å (6 O)", "moved_from_there_Å": 0.21, "initial-state_shift_in_r²SCAN_eV": 0.28, "of_which_the_change_from_the_perfect_film_eV": 0.93, "shift_with_the_hole_eV": {"r²SCAN": -0.07, "LAK": -0.14, "HSE06": -0.13}}, {"line": "In 3d of atom 0", "is": "a metal with a share of the trapped electrons", "neighbours": "O at 2.24, 2.25, 2.29, 2.31 and 2.61 Å; nearest metal Ga at 3.15 Å", "from_the_defect_Å": 1.74, "in_the_perfect_film": "O at 2.08, 2.11, 2.18, 2.19 and 2.22 Å; nearest metal Ga at 3.11 Å", "moved_from_there_Å": 0.34, "s_electrons_gained_in_r²SCAN": 0.14, "initial-state_shift_in_r²SCAN_eV": 0.29, "of_which_the_change_from_the_perfect_film_eV": 0.09, "shift_with_the_hole_eV": {"r²SCAN": -0.62, "LAK": -0.58, "HSE06": -0.72}}, {"line": "In 3d of atom 30", "is": "a metal that gains s electrons but holds little of the trapped ones", "neighbours": "O at 2.12, 2.14, 2.16, 2.18 and 2.20 Å; nearest metal Ga at 3.04 Å", "from_the_defect_Å": 2.37, "in_the_perfect_film": "O at 2.15, 2.16, 2.22, 2.23, 2.25 and 2.26 Å; nearest metal Ga at 3.05 Å", "moved_from_there_Å": 0.16, "s_electrons_gained_in_r²SCAN": 0.04, "initial-state_shift_in_r²SCAN_eV": 0.15, "of_which_the_change_from_the_perfect_film_eV": 0.23, "shift_with_the_hole_eV": {"r²SCAN": -0.29, "LAK": -0.3, "HSE06": -0.34}}], "other_atoms_within_4_Å": {"columns": "the atom (and its neighbours), its distance from the defect in Å, its initial-state shift in r²SCAN, and the change in that from the perfect film, in eV", "rows": ["In 3 (5 O, was 6 O) 1.98 0.20 0.52", "Ga 49 (4 O, was 5 O) 2.40 0.34 0.43", "O 99 (InGa2) 2.54 0.72 0.59", "O 177 (In2Ga2) 2.86 -0.09 0.31", "O 101 (In2Ga) 3.04 -0.65 0.14", "O 87 (In3Ga) 3.14 0.30 0.04", "O 148 (InGa2) 3.19 0.36 0.13", "O 132 (In2Ga) 3.19 0.03 -0.18", "O 174 (InGa2) 3.26 -0.68 -0.22", "O 110 (In2Ga2) 3.36 0.27 -0.16", "Ga 60 (4 O) 3.43 0.03 -0.07", "O 133 (InGa2) 3.50 -0.27 0.09", "O 85 (In2Ga) 3.55 0.01 -0.25", "O 86 (InGa2) 3.96 -0.27 0.02", "Ga 39 (5 O) 3.99 -0.29 0.12"]}, "initial-state_shifts_in_r²SCAN_of_the_cell's_107_O": {"mean_change_from_the_perfect_film_of_the_12_within_4_Å_eV": 0.12, "greatest_eV": {"here": 1.13, "at_the_same_sites_in_the_perfect_film": 1.14}, "number_over_+0.8_eV": {"here": 1, "at_the_same_sites_in_the_perfect_film": 1}}, "mean_seconds_for_one_hole_on_16_vCPUs,_with_the_last_two_starting_from_r²SCAN's_orbitals": {"the start in PBEsol": 240, "r²SCAN": 384, "LAK": 489, "HSE06": 2449}, "run_times": ["r²SCAN ground state, with core levels and field gradients, in VASP, 2 runs (179 to 180 atoms): 530 to 664 s each on 16 vCPUs (AMD EPYC).", "single points with a core hole in r²SCAN, then LAK, then HSE06, in VASP, 3 runs (179 atoms): 2,724 to 3,991 s each on 16 vCPUs (AMD EPYC).", "LAK ground state, with core levels and field gradients, in VASP (179 atoms): 628 s on 16 vCPUs (AMD EPYC).", "HSE06 ground state, with core levels and field gradients, in VASP (179 atoms): 4,131 s on 16 vCPUs (AMD EPYC)."]}